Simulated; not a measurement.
{"formula": "VAs2O7", "space_group": "P2_1", "property": "relaxed structure and formation energy", "method": {"name": "r²SCAN+U (U = 1 eV on V)", "program": "dft", "known_error": "On oxides and halides with a U in our tests, it missed measured formation enthalpies by 0.03 eV per atom and volumes by 1% on average. Its competing phases and elements may have used any of our builds. Put on one zero, their energies agreed within 0.13 meV per atom in nine of ten, but about one magnetic run in fifty ended in another state."}, "notes": ["The hull is built from a list of measured and predicted phases of these elements, in the same method. Most of those were relaxed by a learned potential and then loosely by DFT, which in a few left the potential's cell as it was.", "The energies of the metals with a U, and of O₂, F₂ and Cl₂, each have a shift that is fitted to measured formation enthalpies.", "A label such as As1 counts that element's sites, in the structure's order.", "The formation energy is relative to V's fitted energy, black As (not its usual form) and O₂'s fitted energy.", "Our list of phases has no other structure of this formula, so none was compared.", "Its gap is called direct or indirect in the zone of the magnetic cell, which is twice as large as the crystal's primitive cell and folds its bands.", "In our tests on six oxides and oxyhalides of Ti or V with one d electron, the gap in r²SCAN with a U was 0.1 to 0.7 eV too narrow in three, but about 0.8 too wide in the three whose measured gaps are only 0.1 to 0.2 eV.", "r²SCAN+U can choose the wrong magnetic order, or give one to a crystal that really has none.", "A U can give moments to a compound with one d electron that really has none, as it does the metal SrVO₃, and VO₂, whose ions really pair."], "caution": "Some of these results are doubtful; see the notes after them.", "values": {"formation_energy_eV_per_atom": -1.674, "energy_above_hull_meV_per_atom": 7, "band_gap_eV": 1.44, "gap_is_direct": true, "least_direct_gap_eV": 1.44, "density_g_per_cm3": 3.78, "volume_Å3_per_atom": 13.75, "magnetic_order": "antiferromagnetic", "kind_of_order_is_decided_in_this_method": true, "net_moment_μB_per_formula_unit": 0.0, "dimensions_of_bonding": 3, "is_polar": true, "nearest_neighbours_Å": {"As–O": 1.66, "V–O": 1.88}, "neighbours": {"V": "6 O at 1.88 to 1.97 Å [VO₆ octahedron, angles 83 to 97°]", "As1 and As2": "4 O at 1.66 to 1.75 Å [AsO₄ tetrahedron, angles 103 to 116°]", "O1, O2, O3, O4, O6 and O7": "1 As at 1.66 to 1.69 Å and 1 V at 1.88 to 1.97 Å (As–O–V 129 to 144°)", "O5": "2 As at 1.75 Å (121° apart)"}, "lowest_mixture_of_other_formulas": [{"formula": "VO(AsO4)", "space_group": "Cc", "share_of_atoms": 0.7, "formation_energy_eV_per_atom": -1.828, "structure_is_by_analogy": true}, {"formula": "AsO2", "space_group": "Pnma", "share_of_atoms": 0.3, "formation_energy_eV_per_atom": -1.337, "structure_is_from": "the Materials Project"}], "energy_above_that_mixture_meV_per_atom": 7}, "structure": {"cell": {"a": 4.957, "b": 7.979, "c": 7.265, "beta": 106.88}, "sites": [["V", "2a", 0.2124, 0, 0.2274], ["As", "2a", 0.2184, 0.2722, 0.5931], ["As", "2a", 0.4031, 0.6749, 0.009], ["O", "2a", 0.1099, 0.1698, 0.386], ["O", "2a", 0.0715, 0.8218, 0.3415], ["O", "2a", 0.156, 0.5277, 0.9537], ["O", "2a", 0.2818, 0.8677, 0.0233], ["O", "2a", 0.397, 0.1206, 0.7576], ["O", "2a", 0.3817, 0.1791, 0.1317], ["O", "2a", 0.4179, 0.4414, 0.594]], "relaxed_in": "r²SCAN+U (U = 1 eV on V)", "before_relaxation": {"source": "a calculated one from the Open Quantum Materials Database", "space_group": "P2_1", "cell": {"a": 4.927, "b": 7.942, "c": 7.097, "beta": 109.42}, "sites": [["V", "2a", 0.2173, 0, 0.2279], ["As", "2a", 0.1923, 0.2766, 0.578], ["As", "2a", 0.4049, 0.6705, 0.0101], ["O", "2a", 0.0655, 0.1722, 0.3589], ["O", "2a", 0.1032, 0.817, 0.3532], ["O", "2a", 0.1574, 0.5152, 0.9738], ["O", "2a", 0.2894, 0.8699, 0.0184], ["O", "2a", 0.3774, 0.1156, 0.7432], ["O", "2a", 0.3874, 0.1847, 0.1396], ["O", "2a", 0.3894, 0.4506, 0.5745]]}}, "notes_on_the_results": {"notes": ["DFT reaches this structure both by itself and after a learned potential has taken the relaxation's first steps. No distortion of lower symmetry was looked for, except any that an order of spins or orbitals brings, so the crystal may be unstable against one.", "The lowest orders that were compared lie within 1 meV per magnetic atom of each other, so in this method the crystal would order only below about 10 K, if at all, unless other pairs of spins couple more strongly.", "Through its 6 O, V shares corners with 6 As. Through its 4 O, each As shares corners with 3 V and 1 As (As–O–As 121°).", "Occupations of the d shells' natural orbitals, out of 1 for each spin, with U = 1 eV on V: V, majority 0.97, 0.34, 0.28, 0.22, 0.21 and minority 0.30, 0.27, 0.18, 0.16, 0.10.", "The electrons with a U may settle in several states, and this is the lowest that a search found in this cell."]}, "run_times": {"relaxation_and_ground_state": ["The learned potential PET-OMat, first guess at the structure, which DFT may not use (20 atoms): 11 s on 4 vCPUs (Intel Xeon).", "r²SCAN+U single point, 8 runs (20 atoms): from 18 s (45 k-points, light settings) to 58 s (45 k-points, spin-polarised, light settings) on 4 vCPUs (AMD EPYC), summing to 5.5 min.", "r²SCAN+U single point, 18 runs (spin-polarised): from 12 s (40 atoms, 12 k-points, light settings) to 59 s (40 atoms, 72 k-points) on 16 vCPUs (AMD EPYC), summing to 7.2 min.", "r²SCAN+U search for the lowest filling of the orbitals, 3 runs (spin-polarised, light settings): from 33 s (40 atoms, 6 k-points) to 84 s (20 atoms, 12 k-points) on 4 vCPUs (AMD EPYC), summing to 3.2 min.", "r²SCAN+U relaxation, 2 runs (20 atoms, spin-polarised): 25 s (36 k-points, 7 steps) and 35 s (24 k-points, 8 steps) on 16 vCPUs (AMD EPYC).", "r²SCAN+U single point with band energies, 3 runs (40 atoms, 72 k-points, spin-polarised): from 72 s (bands at 17 k-points) to 1.8 min (bands at 75 k-points) on 16 vCPUs (AMD EPYC), summing to 4.4 min.", "Together these used 3.9 vCPU-hours."]}}